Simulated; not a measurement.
{"formula": "Ir2PtZn4", "space_group": "Cmmm", "property": "Mössbauer parameters", "of": {"nucleus": "193Ir"}, "method": {"name": "r²SCAN", "program": "dft", "known_error": "These runs use's own PAW data, which differ from the ground state's."}, "notes": ["Spin–orbit coupling is left out, which can move the gradients at and beside Ir and Pt. In our tests it moved some heavy elements' by next to nothing, and Bi's in Bi₂Se₃ by over half."], "structure": {"cell": {"a": 5.878, "b": 8.459, "c": 4.223}, "sites": [["Ir", "4i", 0, 0.2657, 0], ["Pt", "2c", 0.5, 0, 0.5], ["Zn", "4f", 0.25, 0.25, 0.5], ["Zn", "4g", 0.2169, 0, 0]], "relaxed_in": "r²SCAN", "starting_structure": "a calculated one from the Alexandria database"}, "values": {"sites": {"Ir": {"isomer_shift_mm_per_s": -0.87, "quadrupole_splitting_mm_per_s": -1.57, "Vzz_1e21_V_per_m2": -9.37, "asymmetry": 0.75, "Vzz_axis": "along a"}}}, "ground_state": {"method": "r²SCAN", "program": "dft", "energy_above_hull_meV_per_atom": 44, "magnetic_order": "none"}, "notes_on_the_results": {"notes": ["The parameters are for atoms at rest. Velocities are for the γ ray of 73 keV. The splitting has the sign of eQVzz, for the ground level's tabulated quadrupole moment Q of +751 mb (Stone, IAEA, INDC(NDS)-0833, 2021).", "By Löwdin's projections in the DFT code, Ir's d orbitals hold 8.53 electrons, and dxy + dx²−y² − (dxz + dyz)/2 − dz² is +0.15, with z along the axis of Vzz. These counts move charge from anions to cations, so they compare only between sites with like neighbours, and to about 0.03 electron. A positive imbalance makes Vzz more positive, but uneven p orbitals, which aren't counted, often outweigh it.", "The isomer shift is against Ir metal, from the density at the nucleus by a straight line that is fitted to the measured shifts of 7 sites. So few sites make the known error itself unsure, and five of them are complex ions, which we calculated in salts of our own choice."]}, "run_times": {"this_property": ["r²SCAN single point with electric field gradients (7 atoms, 3,920 k-points): 1.7 min on 4 vCPUs (Intel Xeon).", "r²SCAN single point with electric field gradients on a coarser k-mesh as a check (7 atoms, 1,936 k-points): 60 s on 4 vCPUs (Intel Xeon).", "r²SCAN single point (7 atoms, 900 k-points): 28 s on 4 vCPUs (AMD EPYC).", "Together these used 13 vCPU-minutes."]}}